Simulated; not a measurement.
{"film": "amorphous InGaZnO₄ (cooled at 270 K/ps)", "defect": "none", "method": "Plane-wave PAW DFT in VASP 6.6.1, with the potentials In_d, Ga_d_GW, Zn, O and H, at 450 eV, in a periodic amorphous cell of about 72 metal atoms, made self-consistent at the one k-point (¼, ¼, ¼). Each run begins with a rough one in PBEsol, which in a charged cell gives a BRMIX warning, as it starts from neutral atoms. Every run is a single point at a structure that r²SCAN relaxed in our DFT code, in a cell that a learned potential had quenched. The O K edge is the absorption of X-rays by one O's 1s electron, in the dipole approximation, as the mean of three polarisations. The cell is made self-consistent, without spin, with a whole 1s electron or half of one taken from that O and from the cell, in the meta-GGA r²SCAN or LAK. With that density held, the empty levels are found at four special k-points. A line's energy is its level, plus the cost in total energy of the whole hole in the same functional, plus one constant for each method, which puts crystalline ZnO's highest peak at 537.6 eV, the median of seven published spectra, which span 1.1 eV. Lines are Gaussians, 1 eV wide at half height, and there are no vibrations or excitations of a second electron. Everything is for 528 to 548 eV. The edge is where the cross-section first reaches 0.25 Mb, the mean energy is weighted by it, and a peak is a maximum that stands out by 3% of the highest. An initial-state shift is the depth of r²SCAN's 1s level with no hole, less the mean in the perfect cell. The O were drawn at random. In, Ga and Zn count as bonded to O within 2.65, 2.35 and 2.5 Å, and to H within 2.45, 2.2 and 2.25, and H to O within 1.3.", "film's_making": "The film is modelled by 8 cubic, periodic and stoichiometric cells of 168 atoms, with no surface and no hydrogen of their own. A learned potential cooled each from a melt, at 270 K/ps from 1,900 to 700 K, at no pressure. r²SCAN relaxed the cells to zero pressure, though a cube keeps a shear stress of about 1 GPa, and aged them: it put a vacancy (neutral, and +2) or a proton at each O, or a hydride beside each metal atom, relaxed, undid that and relaxed again, and kept any form that was over 0.04 eV lower with no O–O or metal–metal bond. A wider search can still find lower ones. A sputtered or ALD film isn't made so, and its structure may differ.", "known_errors": "At three sites in r²SCAN with a whole hole, a 3×3×3 mesh in place of the four k-points changed the cross-section by 1% on average, and moved the edge and peaks by at most 0.1 eV, though a faint peak can come or go. No larger cell was tried, and no second code has repeated a spectrum.", "lab_check": "Six measured peaks of crystalline β-Ga₂O₃, In₂O₃ and Mg(OH)₂ were compared with our nearest ones. On the scale that we had fixed beforehand, from the highest peaks of ZnO and MgO, r²SCAN's with a whole hole were 1.0 eV off on average, or 30% of the peaks' spacing, which misses our bar of 15%. That matched different peaks of MgO, so after seeing the spectra we set the scale here on ZnO alone. On it the miss is 0.5 eV (15%) with a whole hole in either functional, which is no fresh test. Half a hole does as well on the oxides, but gives no separate first peak in the hydroxide. The heights weren't checked, and we found no measured spectrum of a film like these or of a defect.", "series": "O K edges: perfect cells of amorphous InGaZnO₄ (cooled at 270 K/ps)", "cell": {"name": "cell 4", "atoms": "In24 Ga24 Zn24 O96", "side_Å": 12.87, "film's_density_g/cm³": 5.75}, "atoms": [{"O": "atom 86", "neighbours_(and_how_many_O_each_metal_has)": "In at 2.05 Å (5 O), In at 2.08 Å (5 O), Zn at 2.14 Å (5 O)", "initial-state_shift_in_r²SCAN_eV": -0.54, "cross-section_in_Mb_at_every_0.5_eV_from_528_eV": {"r²SCAN, whole hole": "0.00 0.00 0.00 0.01 0.07 0.19 0.39 0.63 0.72 0.84 0.90 0.79 0.66 0.58 0.55 0.56 0.60 0.60 0.57 0.57 0.60 0.58 0.56 0.57 0.54 0.47 0.44 0.44 0.44 0.40 0.39 0.41 0.38 0.33 0.29 0.30 0.32 0.34 0.33 0.34 0.37"}, "peaks_in_eV_(and_Mb)": {"r²SCAN, whole hole": "532.9 (0.91), 536.4 (0.61), 538.1 (0.61)", "r²SCAN, half a hole": "532.8 (1.06), 536.0 (0.75), 539.2 (0.75)", "LAK, whole hole": "532.8 (0.91), 536.1 (0.61), 538.1 (0.59)"}, "edge_eV": {"r²SCAN, whole hole": 530.68, "r²SCAN, half a hole": 530.56, "LAK, whole hole": 530.57}, "mean_energy_eV": {"r²SCAN, whole hole": 538.02, "r²SCAN, half a hole": 538.07, "LAK, whole hole": 537.95}}, {"O": "atom 84", "neighbours_(and_how_many_O_each_metal_has)": "Ga at 1.95 Å (4 O), Ga at 1.99 Å (5 O), Zn at 2.01 Å (4 O), In at 2.23 Å (5 O)", "initial-state_shift_in_r²SCAN_eV": 0.07, "cross-section_in_Mb_at_every_0.5_eV_from_528_eV": {"r²SCAN, whole hole": "0.00 0.00 0.00 0.00 0.00 0.00 0.01 0.05 0.14 0.33 0.59 0.91 1.03 0.88 0.80 0.80 0.69 0.60 0.64 0.72 0.80 0.86 0.88 0.88 0.89 0.80 0.70 0.60 0.51 0.41 0.35 0.34 0.33 0.31 0.33 0.36 0.35 0.34 0.33 0.32 0.31"}, "peaks_in_eV_(and_Mb)": {"r²SCAN, whole hole": "533.9 (1.04), 539.8 (0.89), 545.6 (0.36)", "r²SCAN, half a hole": "533.8 (0.89), 535.1 (0.89), 538.8 (1.05), 545.1 (0.44)", "LAK, whole hole": "533.8 (0.99), 539.9 (0.83), 545.5 (0.37)"}, "edge_eV": {"r²SCAN, whole hole": 532.32, "r²SCAN, half a hole": 532.22, "LAK, whole hole": 532.27}, "mean_energy_eV": {"r²SCAN, whole hole": 538.82, "r²SCAN, half a hole": 539.18, "LAK, whole hole": 538.8}}, {"O": "atom 89", "neighbours_(and_how_many_O_each_metal_has)": "Zn at 1.88 Å (4 O), In at 2.15 Å (5 O), In at 2.21 Å (6 O), In at 2.49 Å (6 O)", "initial-state_shift_in_r²SCAN_eV": -0.29, "cross-section_in_Mb_at_every_0.5_eV_from_528_eV": {"r²SCAN, whole hole": "0.00 0.00 0.00 0.00 0.00 0.02 0.06 0.16 0.36 0.67 0.97 0.99 0.92 0.91 0.85 0.78 0.81 0.81 0.68 0.57 0.56 0.64 0.68 0.60 0.52 0.45 0.38 0.38 0.36 0.32 0.35 0.38 0.34 0.30 0.28 0.27 0.26 0.27 0.29 0.31 0.33"}, "peaks_in_eV_(and_Mb)": {"r²SCAN, whole hole": "533.3 (1.01), 536.2 (0.83), 538.9 (0.68), 543.5 (0.38)", "r²SCAN, half a hole": "534.1 (0.98), 536.1 (1.06), 538.7 (0.87), 543.0 (0.47)", "LAK, whole hole": "533.3 (0.98), 536.1 (0.81), 538.9 (0.64), 543.4 (0.37)"}, "edge_eV": {"r²SCAN, whole hole": 531.75, "r²SCAN, half a hole": 531.61, "LAK, whole hole": 531.67}, "mean_energy_eV": {"r²SCAN, whole hole": 538.06, "r²SCAN, half a hole": 538.22, "LAK, whole hole": 538.01}}, {"O": "atom 154", "neighbours_(and_how_many_O_each_metal_has)": "Ga at 1.93 Å (5 O), Zn at 2.04 Å (4 O), In at 2.19 Å (6 O), In at 2.22 Å (6 O)", "initial-state_shift_in_r²SCAN_eV": 0.43, "cross-section_in_Mb_at_every_0.5_eV_from_528_eV": {"r²SCAN, whole hole": "0.00 0.00 0.00 0.00 0.00 0.00 0.01 0.05 0.16 0.39 0.74 1.14 1.28 1.09 0.82 0.67 0.67 0.61 0.57 0.63 0.68 0.72 0.82 0.85 0.80 0.68 0.53 0.42 0.38 0.38 0.40 0.38 0.33 0.30 0.32 0.31 0.30 0.29 0.28 0.28 0.31"}, "peaks_in_eV_(and_Mb)": {"r²SCAN, whole hole": "533.9 (1.29), 539.4 (0.85)", "r²SCAN, half a hole": "534.3 (1.30), 539.7 (1.09)", "LAK, whole hole": "533.9 (1.24), 539.4 (0.80)"}, "edge_eV": {"r²SCAN, whole hole": 532.22, "r²SCAN, half a hole": 532.08, "LAK, whole hole": 532.19}, "mean_energy_eV": {"r²SCAN, whole hole": 538.42, "r²SCAN, half a hole": 538.68, "LAK, whole hole": 538.39}}, {"O": "atom 78", "neighbours_(and_how_many_O_each_metal_has)": "Ga at 1.83 Å (4 O), Ga at 1.93 Å (5 O), Zn at 1.95 Å (4 O)", "initial-state_shift_in_r²SCAN_eV": 0.22, "cross-section_in_Mb_at_every_0.5_eV_from_528_eV": {"r²SCAN, whole hole": "0.00 0.00 0.00 0.00 0.00 0.00 0.01 0.04 0.10 0.23 0.39 0.57 0.85 1.15 1.30 1.30 1.08 0.92 0.84 0.75 0.73 0.73 0.66 0.58 0.56 0.52 0.49 0.49 0.45 0.38 0.34 0.32 0.31 0.27 0.24 0.25 0.29 0.31 0.32 0.33 0.35"}, "peaks_in_eV_(and_Mb)": {"r²SCAN, whole hole": "535.2 (1.32)", "r²SCAN, half a hole": "535.5 (1.39)", "LAK, whole hole": "535.1 (1.28)"}, "edge_eV": {"r²SCAN, whole hole": 532.58, "r²SCAN, half a hole": 532.85, "LAK, whole hole": 532.55}, "mean_energy_eV": {"r²SCAN, whole hole": 538.47, "r²SCAN, half a hole": 538.89, "LAK, whole hole": 538.44}}, {"O": "atom 72", "neighbours_(and_how_many_O_each_metal_has)": "Zn at 1.89 Å (4 O), Zn at 1.94 Å (4 O), Zn at 2.12 Å (5 O), In at 2.14 Å (5 O)", "initial-state_shift_in_r²SCAN_eV": -0.34, "cross-section_in_Mb_at_every_0.5_eV_from_528_eV": {"r²SCAN, whole hole": "0.00 0.00 0.00 0.00 0.01 0.03 0.07 0.18 0.36 0.57 0.71 0.74 0.74 0.70 0.62 0.60 0.64 0.65 0.70 0.79 0.86 0.95 0.92 0.85 0.75 0.63 0.57 0.52 0.47 0.44 0.43 0.40 0.39 0.35 0.31 0.30 0.29 0.29 0.30 0.32 0.35"}, "peaks_in_eV_(and_Mb)": {"r²SCAN, whole hole": "533.9 (0.74), 538.6 (0.95)", "r²SCAN, half a hole": "533.8 (0.79), 539.2 (1.11)", "LAK, whole hole": "533.9 (0.71), 538.6 (0.91)"}, "edge_eV": {"r²SCAN, whole hole": 531.72, "r²SCAN, half a hole": 531.49, "LAK, whole hole": 531.59}, "mean_energy_eV": {"r²SCAN, whole hole": 538.68, "r²SCAN, half a hole": 538.95, "LAK, whole hole": 538.66}}, {"O": "atom 87", "neighbours_(and_how_many_O_each_metal_has)": "Ga at 1.82 Å (4 O), In at 2.14 Å (5 O), In at 2.20 Å (6 O)", "initial-state_shift_in_r²SCAN_eV": -0.52, "cross-section_in_Mb_at_every_0.5_eV_from_528_eV": {"r²SCAN, whole hole": "0.00 0.00 0.00 0.00 0.01 0.02 0.07 0.19 0.42 0.67 0.84 0.88 0.85 0.75 0.66 0.68 0.70 0.65 0.64 0.62 0.65 0.80 0.85 0.78 0.65 0.56 0.51 0.46 0.43 0.40 0.35 0.32 0.29 0.30 0.32 0.33 0.35 0.38 0.41 0.40 0.37"}, "peaks_in_eV_(and_Mb)": {"r²SCAN, whole hole": "533.4 (0.88), 535.8 (0.70), 538.9 (0.86), 547.2 (0.41)", "r²SCAN, half a hole": "533.8 (0.87), 535.8 (0.83), 539.1 (1.01), 547.0 (0.46)", "LAK, whole hole": "533.7 (0.83), 535.7 (0.69), 538.8 (0.82), 547.0 (0.40)"}, "edge_eV": {"r²SCAN, whole hole": 531.65, "r²SCAN, half a hole": 531.54, "LAK, whole hole": 531.58}, "mean_energy_eV": {"r²SCAN, whole hole": 538.54, "r²SCAN, half a hole": 538.81, "LAK, whole hole": 538.51}}, {"O": "atom 114", "neighbours_(and_how_many_O_each_metal_has)": "Zn at 1.97 Å (4 O), Zn at 1.97 Å (4 O), Zn at 2.05 Å (4 O), In at 2.20 Å (6 O)", "initial-state_shift_in_r²SCAN_eV": -0.05, "cross-section_in_Mb_at_every_0.5_eV_from_528_eV": {"r²SCAN, whole hole": "0.00 0.00 0.00 0.00 0.00 0.01 0.03 0.10 0.23 0.43 0.66 0.91 1.08 1.13 1.10 0.97 0.85 0.79 0.81 0.76 0.65 0.56 0.51 0.53 0.51 0.44 0.40 0.38 0.37 0.37 0.37 0.39 0.40 0.39 0.36 0.36 0.41 0.45 0.42 0.36 0.36"}, "peaks_in_eV_(and_Mb)": {"r²SCAN, whole hole": "534.6 (1.13), 544.0 (0.40), 546.5 (0.45)", "r²SCAN, half a hole": "535.1 (1.16), 543.6 (0.50), 546.2 (0.51)", "LAK, whole hole": "534.5 (1.09), 537.0 (0.77), 546.4 (0.44)"}, "edge_eV": {"r²SCAN, whole hole": 532.04, "r²SCAN, half a hole": 531.95, "LAK, whole hole": 531.89}, "mean_energy_eV": {"r²SCAN, whole hole": 538.52, "r²SCAN, half a hole": 538.74, "LAK, whole hole": 538.45}}], "mean_spectrum_of_those_atoms": {"cross-section_in_Mb_at_every_0.5_eV_from_528_eV": {"r²SCAN, whole hole": "0.00 0.00 0.00 0.00 0.01 0.03 0.08 0.17 0.31 0.51 0.72 0.86 0.93 0.90 0.84 0.80 0.75 0.70 0.68 0.68 0.69 0.73 0.73 0.71 0.65 0.57 0.50 0.46 0.43 0.39 0.37 0.37 0.35 0.32 0.31 0.31 0.32 0.33 0.34 0.33 0.34", "r²SCAN, half a hole": "0.00 0.00 0.00 0.01 0.02 0.06 0.12 0.22 0.34 0.51 0.67 0.80 0.88 0.89 0.90 0.91 0.89 0.85 0.82 0.79 0.81 0.88 0.92 0.90 0.83 0.72 0.66 0.62 0.56 0.52 0.49 0.46 0.41 0.38 0.37 0.37 0.38 0.38 0.37 0.38 0.40", "LAK, whole hole": "0.00 0.00 0.00 0.00 0.02 0.04 0.09 0.19 0.34 0.54 0.72 0.85 0.91 0.88 0.81 0.78 0.74 0.68 0.66 0.65 0.66 0.70 0.70 0.67 0.62 0.55 0.48 0.45 0.42 0.39 0.37 0.36 0.34 0.31 0.30 0.31 0.32 0.33 0.33 0.33 0.34"}, "peaks_in_eV_(and_Mb)": {"r²SCAN, whole hole": "534.0 (0.93), 538.7 (0.74)", "r²SCAN, half a hole": "535.5 (0.91), 539.1 (0.92)", "LAK, whole hole": "534.0 (0.91), 538.7 (0.70)"}, "edge_eV": {"r²SCAN, whole hole": 531.8, "r²SCAN, half a hole": 531.66, "LAK, whole hole": 531.72}, "mean_energy_eV": {"r²SCAN, whole hole": 538.45, "r²SCAN, half a hole": 538.7, "LAK, whole hole": 538.41}}, "run_times": ["r²SCAN ground state, with core levels and field gradients, in VASP (168 atoms): 773 s on 16 vCPUs (Intel Xeon).", "r²SCAN single point with a core hole, and its absorption at that density, in VASP, 8 runs (168 atoms): 1,867 to 3,646 s each on 16 vCPUs (AMD EPYC, Intel Xeon).", "r²SCAN single point with half a core hole, and its absorption at that density, in VASP, 8 runs (168 atoms): 2,169 to 3,292 s each on 16 vCPUs (AMD EPYC, Intel Xeon).", "LAK single point with a core hole, and its absorption at that density, in VASP, 8 runs (168 atoms): 2,130 to 3,717 s each on 16 vCPUs (AMD EPYC, Intel Xeon).", "LAK ground state, with core levels and field gradients, in VASP (168 atoms): 658 s on 16 vCPUs (AMD EPYC)."]}